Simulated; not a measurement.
{"formula": "CdMnPa2O8", "space_group": "C2", "property": "effective masses", "method": {"name": "r²SCAN without spin–orbit coupling or phonons, as the bare bands' conductivity masses, averaged over each edge's carriers at 300 K", "program": "The DFT code and BoltzTraP2 26.3.1"}, "notes": ["A carrier's mass is the harmonic mean over directions.", "The distance to the next band is the least at one k-point, among the states within 0.1 eV of the edge.", "The moments are held in their order, which a real crystal may have lost at 300 K. Another order, even of nearly the same energy, can halve or double a heavy mass.", "In reality an actinide's 5f bands are much changed by spin–orbit coupling and by correlation, which are left out, so the figures for any edge that is made of them are only a rough guide.", "The remaining notes are on the crystal's structure and ground state.", "Few compounds of Pa have been made, so a missing competing phase is likelier than usual.", "r²SCAN can choose the wrong magnetic order, or give one to a crystal that really has none."], "caution": "Some of these results are doubtful; see the notes after them.", "values": {"electron_mass_mₑ": 6.5, "electron_masses_by_direction_mₑ": {"at 2° from a": 4.0, "along b": 5.2, "at 2° from the normal to the ab plane": 48}, "electron_density_of_states_mass_mₑ": 6.0, "effective_density_of_conduction_states_at_300_K_per_cm3": 3.7e+20, "distance_to_the_next_conduction_band_of_its_spin_eV": 0.29, "hole_mass_mₑ": 4.2, "hole_masses_by_direction_mₑ": {"at 5° from the normal to the ab plane": 1.7, "at 5° from a": 14, "along b": 17}, "hole_density_of_states_mass_mₑ": 8.0, "effective_density_of_valence_states_at_300_K_per_cm3": 5.7e+20, "distance_to_the_next_valence_band_of_its_spin_eV": 0.16}, "structure": {"cell": {"a": 6.894, "b": 10.922, "c": 5.23, "beta": 131.01}, "sites": [["Cd", "2a", 0, 0, 0], ["Mn", "2b", 0, 0.6982, 0.5], ["Pa", "2a", 0, 0.4874, 0], ["Pa", "2b", 0, 0.2407, 0.5], ["O", "4c", 0.1857, 0.3913, 0.8663], ["O", "4c", 0.2151, 0.6518, 0.9695], ["O", "4c", 0.2195, 0.8141, 0.555], ["O", "4c", 0.2483, 0.5866, 0.4919]], "relaxed_in": "r²SCAN", "starting_structure": "a calculated one from the Alexandria database"}, "ground_state": {"method": "r²SCAN", "program": "dft", "energy_above_hull_meV_per_atom": 106, "magnetic_order": "antiferromagnetic"}, "notes_on_the_results": {"notes": ["The magnetic cell is twice as large as the crystal's primitive cell. That folds the bands, so the next band can be the same one, brought from another wavevector.", "The remaining notes are on the crystal's structure and ground state.", "The crystal's relaxation began in space group I-4 with 12 atoms in the primitive cell, and didn't keep that symmetry.", "Without a U, the gap in r²SCAN of a compound with moments on an open d shell can be several times too narrow."], "on_the_method": {"known_error": "We have no test on magnets or on bands as narrow as its electrons' and holes', whose masses depend strongly on the functional, and whose real carriers often hop as small polarons."}}, "run_times": {"this_property": ["r²SCAN single point with band energies, 6 runs (24 atoms, 144 k-points, spin-polarised): from 18 s (bands at 1 k-point) to 5.0 min (bands at 320 k-points) on 16 vCPUs, summing to 15 min.", "BoltzTraP2, band interpolation and Boltzmann transport (24 atoms, 12 bands, 417 irreducible k-points): 10 s on 4 vCPUs (AMD EPYC).", "Together these used 4.0 vCPU-hours."]}}